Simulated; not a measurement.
{"formula": "CsK2TeCl", "space_group": "Cmcm", "property": "orbital make-up of the electronic states", "method": {"name": "r²SCAN+rVV10, with Löwdin's projections of the states", "program": "our DFT code", "known_error": "In our tests on 61 crystals, our DFT code and VASP agreed within 0.05 eV on a centre and 1 point on a share nine times in ten, but another choice of orbitals often changes a share by 10 to 60% of itself, and typically moves a centre by 0.1 eV, or by 0.3 for an early metal's d and 0.7 for a metal's p."}, "notes": ["Our DFT code projects the states on free atoms' orbitals, made orthogonal by Löwdin's method, and our own script averages over energy, so counts and shares are approximate.", "A shell's centre is the mean energy of the middle 80% of its filled states, over all its element's atoms, and its marks are the means around their 10% and 90% points. Its count includes its share of the bonds, so a formally empty shell has one too.", "Energies are from the valence-band top, and states are counted down to −17 eV. A shell may have gaps between its marks, so its centre is a mean and needn't be a level. Weight in a distant band can pull a mark far out, and the centre too.", "The shares of the highest filled and the lowest empty state are means over any states that are degenerate with them. Those within 0.3 eV can differ, since a flatter band nearby can outweigh that state.", "The empty d shell of Cs isn't projected on, so the other atoms' shares take in part of that weight.", "These states are calculated without spin–orbit coupling, which would split Cs 5p and Te 5p.", "The remaining notes are on the crystal's structure and ground state.", "The gap in r²SCAN+rVV10 is typically 20 to 30% too narrow, by our tests."], "caution": "Some of these results are doubtful; see the notes after them.", "values": {"filled_shells": {"Cs 5p": {"electrons_per_atom": 6.0, "centre_eV": -8.82, "lower_mark_eV": -9.0, "upper_mark_eV": -8.7}, "K 3p": {"electrons_per_atom": 6.0, "centre_eV": -13.73, "lower_mark_eV": -13.9, "upper_mark_eV": -13.6}, "Te 5s": {"electrons_per_atom": 1.8, "centre_eV": -8.98, "lower_mark_eV": -9.2, "upper_mark_eV": -8.6}, "Te 5p": {"electrons_per_atom": 5.4, "centre_eV": -0.54, "lower_mark_eV": -0.9, "upper_mark_eV": -0.2}, "Cl 3p": {"electrons_per_atom": 5.8, "centre_eV": -3.17, "lower_mark_eV": -3.3, "upper_mark_eV": -3.0}}, "shares_within_0.3_eV_of_the_valence_band_top_percent": {"Te 5p": 95, "the rest": 5}, "shares_within_0.3_eV_of_the_conduction_band_bottom_percent": {"Te 5s": 11, "Te 5p": 3, "Cl 3p": 1, "the rest": 85}, "shares_of_the_highest_filled_state_percent": {"Te 5p": 97, "the rest": 3}, "shares_of_the_lowest_empty_state_percent": {"Te 5s": 12, "the rest": 87}}, "structure": {"cell": {"a": 5.019, "b": 16.934, "c": 10.118}, "sites": [["Cs", "4c", 0, 0.4422, 0.25], ["K", "8f", 0, 0.1716, 0.0651], ["Te", "4c", 0, 0.7541, 0.25], ["Cl", "4a", 0, 0, 0]], "relaxed_in": "r²SCAN+rVV10", "starting_structure": "a calculated one from the Alexandria database"}, "ground_state": {"method": "r²SCAN+rVV10", "program": "our DFT code", "energy_above_hull_meV_per_atom": 74, "magnetic_order": "none"}, "notes_on_the_results": {"notes": ["The highest energy at which Cs 5p holds most of the states is −8.63 eV, and the next band begins 5.25 eV above that. The highest energy at which K 3p holds most of the states is −13.53 eV, and the next band begins 4.25 eV above that.", "The rest of the states lies in shells that aren't named, such as most elements' outer s, or in no orbital, as between the atoms. At the conduction-band bottom it is so large that the named shells are a poor description. Most metals' empty p shells aren't projected on, so their neighbours' counts and shares take in part of that weight."]}, "run_times": {"this_property": ["Our DFT code, r²SCAN+rVV10 single point with density of states (10 atoms, 75 k-points, 864-point k-mesh for the density of states): 78 s on 16 vCPUs (Intel Xeon)."]}}